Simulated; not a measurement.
{"formula": "In4Sb3Se", "space_group": "I-42m", "property": "phonon-limited electrical resistivity", "method": {"name": "Harmonic phonons and their coupling to the electrons by linear response in r²SCAN, without spin–orbit coupling, and then the Boltzmann equation, whose result our own script scales to the converged plasma energy", "program": "dft", "known_error": "In our tests it gave 0.35 to 1.6 times the measured resistivities of 37 compounds, and typically 0.85 times."}, "notes": ["The mesh of phonons stands for a supercell 13 Å wide. The electrons' smearing of 0.4 eV, with which the phonons were calculated, can hide a weak charge-density wave. For the sums over the Fermi surface, the phonons and their coupling were interpolated onto a much denser mesh.", "The resistivity that is given without an axis is the inverse of the conductivity's mean over directions, the mean free path is a mean too, and the plasma energy a root mean square.", "In our tests on 20 superconductors, λ in r²SCAN was typically 1.5 times the value inferred from experiment."], "caution": "Some of these results are doubtful; see the notes after them.", "structure": {"cell": {"a": 6.535, "c": 12.913}, "sites": [["In", "8i", 0.2453, 0.2453, 0.3772], ["Sb", "2a", 0, 0, 0], ["Sb", "4d", 0, 0.5, 0.25], ["Se", "2b", 0, 0, 0.5]], "relaxed_in": "r²SCAN+rVV10", "starting_structure": "a calculated one from the Alexandria database"}, "values": {"resistivity_300K_microohm_cm": 66, "resistivity_by_axis_300K_microohm_cm": {"a": 57, "c": 96}, "resistivity_rise_300K_percent_per_K": 0.34, "resistivity_77K_microohm_cm": 15, "resistivity_of_8nm_wire_along_best_of_three_axes_300K_microohm_cm": 95, "current_weighted_mean_free_path_300K_nm": 6.1, "drude_lifetime_300K_fs": 8.9, "electronic_thermal_conductivity_by_wiedemann_franz_300K_W_per_m_K": 11, "plasma_energy_eV": 2.9, "plasma_energy_by_axis_eV": {"a": 3.1, "c": 2.4}, "root_mean_square_fermi_speed_1e6_m_per_s": 0.66, "states_of_both_spins_at_fermi_level_per_eV_per_atom": 0.26, "electron_phonon_coupling_lambda": 0.45, "transport_electron_phonon_coupling": 0.47, "phonon_energy_below_which_half_of_the_transport_coupling_lies_meV": 5.0, "phonon_energy_below_which_half_of_the_resistivity_at_77K_lies_meV": 4.7}, "ground_state": {"method": "r²SCAN+rVV10", "program": "dft", "energy_above_hull_meV_per_atom": 103, "magnetic_order": "none"}, "notes_on_the_results": {"notes": ["The values aren't for the structure given, but for the one to which it relaxes again in r²SCAN without dispersion forces, where its volume is 1.8% larger.", "In μΩ cm, the resistivity is 1207 times the transport coupling, λ_tr, over the square of the plasma energy in eV, times 0.99 for how fully 300 K excites the phonons, and times 0.99 for the rest: the current favours the states that scatter least, and the bands change within kT of the Fermi level. The rise with temperature and the value at 77 K are by Ziman's formula, which at 77 K lay 10 to 80% above the full Boltzmann equation in our tests.", "The wire is a square one along a, the best of three directions at right angles, whose walls scatter every electron diffusely. Wires in other directions may differ: in our two tests on cubic metals, they gave up to 7% more in NiAl, and about twice as much in ReO₃.", "The mean free path isn't scaled to the converged plasma energy, and its convergence with the mesh for the Fermi surface wasn't checked. With an eighth of the points on the mesh for the Fermi surface, the resistivity comes out within 1%, and the wire's differs by under 1%. The full mesh's density of states is within 3% of the converged one. The phonons' own mesh wasn't refined. The phonons were calculated directly at none of the wavevectors that would double the primitive cell, so an instability there could be missed."]}, "run_times": {"this_property": ["r²SCAN single point (8 atoms, 32 k-points): 11 s on 4 vCPUs (Intel Xeon).", "r²SCAN relaxation (8 atoms, 147 k-points, 4 steps): 34 s on 4 vCPUs (Intel Xeon).", "r²SCAN relaxation (8 atoms, 392 k-points, 2 steps): 7 s on 16 vCPUs (AMD EPYC).", "r²SCAN DFPT electron–phonon coupling with its ground state, Boltzmann resistivity and Eliashberg equations (8 atoms, 243 k-points, 9-point q-mesh, 4,608-point fine k- and q-mesh): 42 min on 60 vCPUs (Intel Xeon).", "Together these used 42 vCPU-hours."]}}